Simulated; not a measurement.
{"formula": "BeSe", "space_group": "F-43m", "property": "relaxed structure and ground state", "method": {"name": "PBE0", "program": "dft", "in_general": "The crystal is relaxed with density functional theory in a plane-wave PAW code, using PBE0, a hybrid functional with a quarter of exact exchange, with spin. DFT starts from a learned potential's guess (PET-MAD or PET-OMat) where that lies near the starting structure, and from the starting structure too where the guess goes far. A few collinear magnetic orders are tried wherever a moment survives, and the relaxation keeps the starting symmetry unless such an order lowers it. All this is at 0 K, for perfectly ordered crystals, without zero-point energy, spin–orbit coupling, a Hubbard U or long-range dispersion forces. Here r²SCAN relaxes each crystal first and searches its magnetic orders. PBE0 then relaxes it again on a coarser k-mesh, and its energy is corrected to the usual mesh by the change that r²SCAN shows between the two. In HSE06, where we tested it, that leaves an error of about 2 meV per atom in an insulator, and up to 20 in a metal. Where both functionals give a crystal no moments and a gap of over 0.15 eV, and r²SCAN shows that the coarser mesh displaces its structure, that is corrected in the same way."}, "structure": {"cell": {"a": 5.151}, "sites": [["Be", "4a", 0, 0, 0], ["Se", "4c", 0.25, 0.25, 0.25]], "relaxed_in": "PBE0", "starting_structure": "a calculated one from the Materials Project", "before_relaxation": {"space_group": "F-43m", "cell": {"a": 5.168}, "sites": [["Be", "4a", 0, 0, 0], ["Se", "4c", 0.25, 0.25, 0.25]]}}, "values": {"volume_Å3_per_atom": 17.09, "density_g_per_cm3": 4.27, "formation_energy_eV_per_atom": -0.94, "band_gap_eV": 4.17, "least_direct_gap_eV": 6.11, "magnetic_order": "none"}, "notes_on_the_results": {"notes": ["Relaxed BeSe: space group F-43m, 2 atoms in the primitive cell, 17.09 Å³ per atom, 4.27 g/cm³", "Neighbours: Be has 4 Se at 2.23 Å [BeSe₄ tetrahedron]. Se has 4 Be at 2.23 Å. The shortest Be–Be distance is 3.64 Å.", "Formation energy: −0.940 eV per atom, from hcp Be (space group P6_3/mmc) and trigonal Se (space group P3_121).", "Magnetism: no moments.", "r²SCAN had relaxed the crystal to 17.20 Å³ per atom.", "Band gap (PBE0): 4.17 eV, indirect, from Γ to X. The least direct gap is 6.11 eV, at Γ. On this structure r²SCAN's gap is 3.11 eV, and its least direct gap is 5.09 eV."]}, "run_times": {"this_calculation": ["r²SCAN single point, 4 runs (2 atoms): from 1 s to 5 s (both of those: 10×10×10 k-mesh) on 4 vCPUs, summing to 12 s.", "r²SCAN relaxation (2 atoms, 7×7×7 k-mesh, 3 steps): 3 s on 4 vCPUs (Intel Xeon).", "PBE0 relaxation (2 atoms, 5×5×5 k-mesh, 3 steps): 10 s on 16 vCPUs (Intel Xeon).", "r²SCAN single point with band energies, 2 runs (2 atoms, 7×7×7 k-mesh): 1 s (bands at 68 k-points) and 1 s (bands at 11 k-points) on 4 vCPUs (AMD EPYC).", "PBE0 single point with band energies (2 atoms, 5×5×5 k-mesh, bands at 2 k-points): 12 s on 16 vCPUs (Intel Xeon).", "Together these used 7.0 vCPU-minutes."]}}